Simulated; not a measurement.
{"formula": "HgZnCoF6", "space_group": "P-31c", "property": "relaxed structure and formation energy", "method": {"name": "r²SCAN+U (U = 2.3 eV on Co)", "program": "dft", "known_error": "On oxides and halides with a U in our tests, it missed measured formation enthalpies by 0.03 eV per atom and volumes by 1% on average. Its competing phases and elements may have used any of our builds. Put on one zero, their energies agreed within 0.13 meV per atom in nine of ten, but about one magnetic run in fifty ended in another state."}, "notes": ["A learned potential took the relaxation's first steps, and DFT finished it. No distortion of lower symmetry was looked for, except any that an order of spins or orbitals brings, so the crystal may be unstable against one.", "The values with spin–orbit coupling rest on a further run, with no atom moved and the spins started along c. All the others leave it out.", "The hull is built from a list of measured and predicted phases of these elements, in the same method. Most of those were relaxed by a learned potential and then loosely by DFT, which in a few left the potential's cell as it was.", "The energies of the metals with a U, and of O₂, F₂ and Cl₂, each have a shift that is fitted to measured formation enthalpies.", "In our tests on fluorides of Cr and Co, the method favoured the metal's higher valence by about 0.2 eV per metal atom, which bears on the energy above the hull.", "Our list of phases has no other structure of this formula, so none was compared.", "Its gap is called direct or indirect in the zone of the magnetic cell, which is twice as large as the crystal's primitive cell and folds its bands.", "In our tests on five chlorides and bromides, the gap in r²SCAN with a U was up to 1.5 eV too narrow. We have tested no fluoride, whose gap may be several eV too narrow.", "r²SCAN+U can choose the wrong magnetic order, or give one to a crystal that really has none."], "caution": "Some of these results are doubtful; see the notes after them.", "structure": {"cell": {"a": 5.346, "c": 9.62}, "sites": [["Hg", "2b", 0, 0, 0], ["Zn", "2c", "1/3", "2/3", 0.25], ["Co", "2d", "2/3", "1/3", 0.25], ["F", "12i", -0.0017, 0.3549, 0.6383]], "relaxed_in": "r²SCAN+U (U = 2.3 eV on Co)", "before_relaxation": {"source": "a calculated one from the Alexandria database", "space_group": "P-31c", "cell": {"a": 5.423, "c": 9.816}, "sites": [["Hg", "2b", 0, 0, 0], ["Zn", "2c", "1/3", "2/3", 0.25], ["Co", "2d", "2/3", "1/3", 0.25], ["F", "12i", 0.001, 0.3569, 0.6388]]}}, "values": {"formation_energy_eV_per_atom": -2.173, "energy_above_hull_meV_per_atom": 26, "band_gap_eV": 1.58, "gap_is_direct": true, "least_direct_gap_eV": 1.58, "density_g_per_cm3": 6.12, "volume_Å3_per_atom": 13.23, "magnetic_order": "antiferromagnetic", "kind_of_order_is_decided_in_this_method": false, "net_moment_μB_per_formula_unit": 0.0, "formation_energy_with_spin_orbit_eV_per_atom": -2.165, "band_gap_with_spin_orbit_eV": 1.57, "dimensions_of_bonding": 3, "is_polar": false, "nearest_neighbours_Å": {"Zn–F": 2.03, "Co–F": 2.04, "Hg–F": 2.32}, "neighbours": {"Hg": "6 F at 2.32 Å [HgF₆ octahedron]", "Zn": "6 F at 2.03 Å [ZnF₆ octahedron, angles 81 to 94°]", "Co": "6 F at 2.04 Å [CoF₆ octahedron, angles 81 to 95°]", "F": "1 Zn at 2.03 Å, 1 Co at 2.04 Å (Zn–F–Co 99°) and 1 Hg at 2.32 Å"}, "shortest_distances_of_other_pairs_Å": {"Zn–Co": 3.09, "Hg–Zn": 3.91, "Hg–Co": 3.91}, "lowest_mixture_of_other_formulas": [{"formula": "CoF2", "space_group": "P4_2/mnm", "share_of_atoms": 0.333, "formation_energy_eV_per_atom": -2.363, "structure_is_from": "the Materials Project"}, {"formula": "HgF2", "space_group": "Fm-3m", "share_of_atoms": 0.333, "formation_energy_eV_per_atom": -1.628, "structure_is_from": "the Materials Project"}, {"formula": "ZnF2", "space_group": "P4_2/mnm", "share_of_atoms": 0.333, "formation_energy_eV_per_atom": -2.605, "structure_is_from": "the Materials Project"}], "energy_above_that_mixture_meV_per_atom": 26}, "notes_on_the_results": {"notes": ["The lowest orders that were compared lie within 1 meV per magnetic atom of each other, so in this method the crystal would order only below about 10 K, if at all, unless other pairs of spins couple more strongly.", "Through its 6 F, Hg shares corners with 6 Zn and 6 Co. Through its 6 F, Zn shares edges with 3 Co, and corners with 6 Hg. Through its 6 F, Co shares edges with 3 Zn, and corners with 6 Hg.", "The formation energy is relative to solid Hg, hcp Zn, Co's fitted energy and F₂'s fitted energy.", "The magnetic order is undecided, since the lowest states are too close to rank with confidence.", "Occupations of the d shells' natural orbitals, out of 1 for each spin, with U = 2.3 eV on Co: Co, majority 1.00 × 5 and minority 1.00 × 2, 0.09 × 2, 0.03.", "The electrons with a U may settle in several states, and this is the lowest that a search found in this cell."]}, "run_times": {"relaxation_and_ground_state": ["The learned potential PET-OMat, first guess at the structure, which DFT may not use (18 atoms): 7 s on 4 vCPUs (AMD EPYC).", "r²SCAN+U single point, 8 runs: from 9 s (18 atoms, 32 k-points, light settings) to 30 s (18 atoms, 32 k-points, spin-polarised, light settings) on 4 vCPUs (Intel Xeon), summing to 2.6 min.", "r²SCAN+U single point, 6 runs (spin-polarised): from 15 s (36 atoms, 16 k-points, light settings) to 64 s (36 atoms, 96 k-points) on 16 vCPUs (Intel Xeon), summing to 2.8 min.", "r²SCAN+U search for the lowest filling of the orbitals, 2 runs (spin-polarised, light settings): 25 s (36 atoms, 6 k-points) and 2.0 min (18 atoms, 12 k-points) on 4 vCPUs (Intel Xeon).", "r²SCAN+U relaxation (18 atoms, 48 k-points, spin-polarised, 7 steps): 19 s on 16 vCPUs (Intel Xeon).", "r²SCAN+U single point (18 atoms, 48 k-points, spin-polarised): 54 s on 4 vCPUs (Intel Xeon).", "r²SCAN+U single point with band energies, 3 runs (36 atoms, spin-polarised): from 26 s (16 k-points, bands at 11 k-points) to 2.4 min (96 k-points, bands at 74 k-points) on 16 vCPUs (Intel Xeon), summing to 3.5 min.", "r²SCAN+U+SOC single point with band energies (36 atoms, 16 k-points, bands at 11 k-points): 1.9 min on 16 vCPUs (Intel Xeon).", "Together these used 2.6 vCPU-hours."]}}